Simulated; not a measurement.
{"formula": "Ca2Zn3InAl4", "space_group": "P-4m2", "property": "relaxed structure and formation energy", "method": {"name": "r²SCAN", "program": "dft", "known_error": "On alloys and other crystals with few anions or none in our tests, it missed measured formation enthalpies by 0.05 eV per atom and volumes by 1.5% on average. Its competing phases and elements may have used any of our builds. Put on one zero, their energies agreed within 0.13 meV per atom in nine of ten, but about one magnetic run in fifty ended in another state."}, "notes": ["A learned potential took the relaxation's first steps, and DFT finished it. No distortion of lower symmetry was looked for, except any that an order of spins or orbitals brings, so the crystal may be unstable against one.", "The hull is built from a list of measured and predicted phases of these elements, in the same method. Most of those were relaxed by a learned potential and then loosely by DFT, which in a few left the potential's cell as it was.", "The states at the Fermi level are averaged over about 0.1 eV.", "A label such as Zn1 counts that element's sites, in the structure's order.", "Our list of phases has no other structure of this formula, so none was compared."], "values": {"formation_energy_eV_per_atom": -0.296, "energy_above_hull_meV_per_atom": 46, "cohesive_energy_eV_per_atom": 2.83, "band_gap_eV": 0.0, "states_at_fermi_level_per_eV_per_atom": 0.28, "unenhanced_sommerfeld_coefficient_mJ_per_K2_per_mol_of_atoms": 0.66, "density_g_per_cm3": 4.1, "volume_Å3_per_atom": 20.23, "magnetic_order": "none", "dimensions_of_bonding": 3, "is_polar": false, "nearest_neighbours_Å": {"Zn–Al": 2.48, "In–Al": 2.71, "Ca–Zn": 3.2}, "neighbours": {"Ca": "6 Zn (4 at 3.20 and 2 at 3.66 Å), 8 Al (4 at 3.24 and 4 at 3.45 Å) and 2 In at 3.66 Å", "Zn1": "4 Al at 2.71 Å, 4 In at 2.97 Å and 4 Ca at 3.66 Å", "Zn2": "5 Al (1 at 2.48 and 4 at 2.61 Å) and 4 Ca at 3.20 Å", "In": "4 Al at 2.71 Å, 4 Zn at 2.97 Å and 4 Ca at 3.66 Å", "Al1 and Al2": "4 Zn at 2.61 Å, 4 Al at 2.97 Å and 4 Ca at 3.45 Å [distorted cuboctahedron]", "Al3": "3 Zn (1 at 2.48 and 2 at 2.71 Å), 2 In at 2.71 Å and 4 Ca at 3.24 Å"}, "lowest_mixture_of_other_formulas": [{"formula": "CaZn2Al2", "space_group": "I4/mmm", "share_of_atoms": 0.75, "formation_energy_eV_per_atom": -0.338, "structure_is_from": "the Materials Project"}, {"formula": "CaIn2", "space_group": "P6_3/mmc", "share_of_atoms": 0.15, "formation_energy_eV_per_atom": -0.594, "structure_is_from": "the Materials Project"}, {"formula": "Al", "share_of_atoms": 0.1}], "energy_above_that_mixture_meV_per_atom": 46}, "structure": {"cell": {"a": 4.2, "c": 11.469}, "sites": [["Ca", "2g", 0, 0.5, 0.2615], ["Zn", "1a", 0, 0, 0], ["Zn", "2g", 0, 0.5, 0.6346], ["In", "1b", 0.5, 0.5, 0], ["Al", "1c", 0.5, 0.5, 0.5], ["Al", "1d", 0, 0, 0.5], ["Al", "2g", 0, 0.5, 0.8508]], "relaxed_in": "r²SCAN", "before_relaxation": {"source": "a calculated one from the Alexandria database", "space_group": "P-4m2", "cell": {"a": 4.203, "c": 11.685}, "sites": [["Ca", "2g", 0, 0.5, 0.2616], ["Zn", "1a", 0, 0, 0], ["Zn", "2g", 0, 0.5, 0.6356], ["In", "1b", 0.5, 0.5, 0], ["Al", "1c", 0.5, 0.5, 0.5], ["Al", "1d", 0, 0, 0.5], ["Al", "2g", 0, 0.5, 0.8501]]}}, "notes_on_the_results": {"notes": ["The formation energy is relative to fcc Ca, hcp Zn, tetragonal In and fcc Al.", "No lower state came from starting with parallel spins."]}, "run_times": {"relaxation_and_ground_state": ["The learned potential PET-MAD, first guess at the structure, which DFT may not use (10 atoms): 12 s on 4 vCPUs (Intel Xeon).", "r²SCAN single point, 5 runs (10 atoms): from 11 s (144 k-points, light settings) to 24 s (432 k-points) on 4 vCPUs, summing to 91 s.", "r²SCAN relaxation (10 atoms, 196 k-points, 6 steps): 11 s on 16 vCPUs (AMD EPYC).", "r²SCAN single point with band energies (10 atoms, 256 k-points, bands at 121 k-points): 12 s on 16 vCPUs (AMD EPYC).", "Together these used 13 vCPU-minutes."]}}